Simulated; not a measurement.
{"formula": "CsNa2TeCl", "space_group": "Cmcm", "property": "refractive index and optical absorption", "method": {"name": "r²SCAN+rVV10 by independent particles, moved to HSE06's gap, without excitons, local fields, phonons or spin–orbit coupling", "program": "dft", "known_error": "In our tests on 54 crystals with direct gaps over 1.2 eV, it missed the refractive index measured below the gap by 3% on average, while Abbe numbers were about a quarter too high, and absorption near the edge was often only half the measured."}, "notes": ["If p, d or f levels of Te form a band edge, spin–orbit coupling mixes them, which can shrink the spread between polarisations.", "The onsets share the error of HSE06's gap. In our tests on 150 semiconductors to which it gave 1 to 4 eV, HSE06 missed the measured gap by 0.3 eV on average, and was up to about 1 eV too narrow in ionic ones.", "The remaining notes are on the crystal's structure and ground state.", "The gap in r²SCAN+rVV10 is typically 20 to 30% too narrow, by our tests.", "With spin–orbit coupling a gap in r²SCAN+rVV10 is usually too narrow, so it needn't be nearer the real one than the gap without."], "caution": "Some of these results are doubtful; see the notes after them.", "values": {"refractive_index_at_long_wavelengths": 1.9, "electronic_permittivity": 3.59, "refractive_index_at_589_nm": 1.99, "refractive_index_at_589_nm_by_polarisation": {"along a": 2.0, "along b": 1.93, "along c": 2.02}, "birefringence_at_long_wavelengths": 0.061, "birefringence_at_589_nm": 0.09, "abbe_number": 13, "onset_of_direct_absorption_at_1_per_μm_eV": 3.28, "onset_above_band_gap_eV": 0.1, "onset_of_direct_absorption_at_10_per_μm_eV": 3.98, "direct_absorption_at_589_nm_per_μm": 0, "efficiency_of_an_ideal_solar_cell_0.5_μm_thick_by_direct_absorption_percent": 2.4}, "structure": {"cell": {"a": 5.022, "b": 14.948, "c": 8.919}, "sites": [["Cs", "4c", 0, 0.4472, 0.25], ["Na", "8f", 0, 0.1743, 0.0593], ["Te", "4c", 0, 0.7251, 0.25], ["Cl", "4a", 0, 0, 0]], "relaxed_in": "r²SCAN+rVV10", "starting_structure": "a calculated one from the Alexandria database"}, "ground_state": {"method": "r²SCAN+rVV10", "program": "dft", "energy_above_hull_meV_per_atom": 13, "magnetic_order": "none"}, "notes_on_the_results": {"notes": ["Every transition is moved up by 0.30 eV, which makes the least direct gap 3.20 eV, as in HSE06. That is also its band gap, to within 0.02 eV.", "The transition across r²SCAN+rVV10's least direct gap, at Γ, is allowed: its Kane energy 2|p|²/m is 2.19 eV, as a mean over polarisations (6.6 along a, 0.00 along b and 0.00 along c). Another strong transition lies only 0.10 eV higher, and isn't counted.", "Some polarisation reaches 1 per μm at 3.21 eV, and at 3.47 eV all of them do, a spread of 0.26 eV. By axis, it is first reached at 3.21 eV along a, 3.47 eV along b and 3.31 eV along c.", "Up to 10 eV, the mean ε₂, smoothed by 0.1 eV, has peaks of 5.9 at 4.8 eV and 5.6 at 6.2 eV.", "Sunlight (AM1.5G) offers 1.1 mA/cm² above the band gap of 3.18 eV, of which a film 500 nm thick on a mirror, with no reflection at its front, absorbs 0.9. With only the radiative loss of a perfect absorber with that gap, a film's efficiency would be 2.4%.", "Spin–orbit coupling, which is left out, narrows the least direct gap by 0.22 eV, and may move the onsets by as much."]}, "run_times": {"this_property": ["HSE06 single point with band energies (10 atoms, 45 k-points, bands at 5 k-points): 23 s on 16 vCPUs (Intel Xeon).", "r²SCAN+rVV10 single point with independent-particle optics (10 atoms, 48 k-points, 108 bands, k·p interpolation between the k-points): 97 s on 4 vCPUs (Intel Xeon).", "r²SCAN+rVV10 single point with independent-particle optics (10 atoms, 48 k-points, 1 k-point for the optics, 24 empty bands): 61 s on 4 vCPUs (Intel Xeon).", "Together these used 17 vCPU-minutes."]}}